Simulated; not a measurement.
{"formula": "Ni2IrPt", "space_group": "P4/mmm", "property": "orbital make-up of the electronic states", "method": {"name": "r²SCAN, with Löwdin's projections of the states", "program": "our DFT code", "known_error": "In our tests on 61 crystals, our DFT code and VASP agreed within 0.05 eV on a centre and 1 point on a share nine times in ten, but another choice of orbitals often changes a share by 10 to 60% of itself, and typically moves a centre by 0.1 eV, or by 0.3 for an early metal's d and 0.7 for a metal's p."}, "notes": ["Our DFT code projects the states on free atoms' orbitals, made orthogonal by Löwdin's method, and our own script averages over energy, so counts and shares are approximate.", "A shell's centre is the mean energy of the middle 80% of its filled states, over all its element's atoms, and its marks are the means around their 10% and 90% points. Its count includes its share of the bonds, so a formally empty shell has one too.", "Energies are from the Fermi level, and states are counted down to −12 eV. A shell may have gaps between its marks, so its centre is a mean and needn't be a level. Weight in a distant band can pull a mark far out, and the centre too.", "Densities of states are of both spins, and are converged to about 5%, except beside narrow peaks and in dips. Those at the Fermi level are averaged over about 0.1 eV, so beside a steep edge they take in its tail.", "The rest of the states lies in shells that aren't named, such as most elements' outer s, or in no orbital, as between the atoms. Most metals' empty p shells aren't projected on, so their neighbours' counts and shares take in part of that weight.", "These states are calculated without spin–orbit coupling, which would split Ir 5d and Pt 5d.", "The remaining notes are on the crystal's structure and ground state.", "r²SCAN can give a metal moments that are too large, or that the real one lacks, and can choose the wrong order."], "structure": {"cell": {"a": 2.681, "c": 7.116}, "sites": [["Ni", "2g", 0, 0, 0.2437], ["Ir", "1c", 0.5, 0.5, 0], ["Pt", "1d", 0.5, 0.5, 0.5]], "relaxed_in": "r²SCAN", "starting_structure": "a calculated one from the Alexandria database"}, "values": {"filled_shells": {"Ni 3d": {"electrons_per_atom": 8.7, "centre_eV": -2.28, "lower_mark_eV": -4.7, "upper_mark_eV": -0.8}, "Ir 5d": {"electrons_per_atom": 8.0, "centre_eV": -3.66, "lower_mark_eV": -6.1, "upper_mark_eV": -0.8}, "Pt 5d": {"electrons_per_atom": 9.0, "centre_eV": -3.77, "lower_mark_eV": -6.1, "upper_mark_eV": -1.0}}, "states_at_the_fermi_level_per_eV_per_atom": 0.76, "mean_states_per_eV_per_atom_in_ranges_from_the_fermi_level": {"−1.5 to 0 eV": 1.45, "−0.3 to 0 eV": 0.65, "0 to 0.3 eV": 1.24, "0 to 1.5 eV": 0.76}, "shares_at_the_fermi_level_percent": {"Ni 3d": 46, "Ir 5d": 31, "Pt 5d": 14, "the rest": 8}, "states_at_the_fermi_level_per_eV_per_atom_of_its_element": {"Ni 3d": 0.71, "Ir 5d": 0.95, "Pt 5d": 0.44}}, "ground_state": {"method": "r²SCAN", "program": "our DFT code", "energy_above_hull_meV_per_atom": 36, "magnetic_order": "antiferromagnetic"}, "notes_on_the_results": {"notes": ["Within 1.5 eV of the Fermi level the density of states, per eV and atom and averaged over about 0.1 eV, is highest (2.10) at −0.90 eV. Within 1.5 eV of the Fermi level it is lowest (0.27) at +1.30 eV."]}, "run_times": {"this_property": ["Our DFT code, r²SCAN single point with density of states (8 atoms, 405 k-points, 2,601-point k-mesh for the density of states, spin-polarised): 20 s on 16 vCPUs (AMD EPYC)."]}}